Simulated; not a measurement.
{"formula": "CdS", "space_group": "F-43m", "property": "the elastic constants, and the bulk, shear and Young's moduli, in HSE06+D3", "method": {"name": "small strains in HSE06, starting from the crystal as relaxed in HSE06+D3", "program": "dft", "run_in": "HSE06+D3", "as_run": ["The DFT code strained the relaxed crystal in HSE06+D3. Its stresses are corrected for a coarse k-mesh by runs of r²SCAN+rVV10."], "in_general": "The crystal is relaxed in HSE06, with D3 dispersion if its ground state is in HSE06+D3 or has layers, chains or molecules, and strained slightly along each independent direction, in its magnetic order. Each cell's atoms are relaxed on a coarse k-mesh, and r²SCAN's change of stress on a fine one corrects for that, except in magnetic, correlated or nearly gapless insulators. The moduli are Hill's means at 0 K. The DFT code relaxes the crystal and each strained cell's atoms, and gives the stresses. Our own scripts combine them and fit the constants."}, "notes": ["The DFT code strained the relaxed crystal in HSE06+D3. Its stresses are corrected for a coarse k-mesh by runs of r²SCAN+rVV10."], "structure": {"cell": {"a": 5.808}, "sites": [["Cd", "4a", 0, 0, 0], ["S", "4c", 0.25, 0.25, 0.25]], "relaxed_in": "HSE06+D3", "starting_structure": "a measured one from the Crystallography Open Database"}, "values": {"bulk_modulus_in_HSE06+D3_in_GPa": 66, "shear_modulus_in_HSE06+D3_in_GPa": 17, "Young's_modulus_in_HSE06+D3_in_GPa": 47}, "notes_on_the_results": {"notes": ["Elastic constants in GPa (atoms relaxed under strains of about 1%): C₁₁ = 78.1, C₁₂ = 60.1, C₄₄ = 25.9.", "A polycrystal, by Hill's mean: bulk modulus 66.1 GPa, shear modulus 17.0 GPa, Young's modulus 46.9 GPa, Poisson's ratio 0.38.", "Held at the hybrid's lattice and not its own, and with its atoms relaxed, r²SCAN+rVV10 gives a bulk modulus of 69.5 GPa and a shear modulus of 14.9 GPa."]}, "run_times": {"this_calculation": ["r²SCAN+rVV10 relaxation in a fixed cell for the elastic constants, 3 runs (2 atoms, 7×7×7 k-mesh): from 6 s (1 step) to 32 s (3 steps) on 4 vCPUs (Intel Xeon), summing to 56 s.", "HSE06+D3 relaxation in a fixed cell for the elastic constants, 2 runs (2 atoms, 5×5×5 k-mesh, 2 steps): 28 s each on 16 vCPUs (Intel Xeon).", "r²SCAN+rVV10 single point for the elastic constants, 4 runs (2 atoms): from 3 s (5×5×5 k-mesh) to 5 s (7×7×7 k-mesh) on 4 vCPUs (Intel Xeon), summing to 16 s.", "Together these used 20 vCPU-minutes."]}}